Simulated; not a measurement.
{"formula": "BaSr2O3", "space_group": "Immm", "property": "lattice thermal conductivity", "of": {"temperature_K": 600}, "method": {"name": "the phonons' Boltzmann equation with three-phonon, four-phonon and isotope scattering, and wave-like tunnelling between branches, on forces from r²SCAN", "program": "The DFT code, phono3py 4.13 and FourPhonon 1.3, with our own scripts for the force constants", "known_error": "In our tests near 300 K, some in PBEsol, crystals that were too anharmonic for this method or had imaginary modes came out at 0.3 to 4 times the measured value."}, "notes": ["Ba and Sr are ordered here on sites with like surroundings, over which a real sample may mix them at random. The conductivity is the ordered model's. Scattering by disorder is left out, so the disordered alloy's may be several times lower, above all where it mixes unlike masses.", "An element's sites are numbered in the order in which the structure lists them.", "Wavevectors q are in the reciprocal axes of the conventional cell.", "The remaining notes are on the crystal's structure and ground state.", "The gap in r²SCAN is typically 20 to 30% too narrow, by our tests."], "caution": "Some of these results are doubtful; see the notes after them.", "values": {"conductivity_W_per_m_K": null}, "structure": {"cell": {"a": 3.726, "b": 5.301, "c": 11.267}, "sites": [["Ba", "2a", 0, 0, 0], ["Sr", "4i", 0, 0, 0.3316], ["O", "2d", 0.5, 0, 0.5], ["O", "4j", 0.5, 0, 0.1783]], "relaxed_in": "r²SCAN", "starting_structure": "a calculated one from the Alexandria database"}, "ground_state": {"method": "r²SCAN", "program": "dft", "energy_above_hull_meV_per_atom": 25, "magnetic_order": "none"}, "notes_on_the_results": {"notes": ["The conductivity isn't settled, since at 600 K the calculated widths of its phonons are on average 12.1% of their frequencies, and we trust this perturbation theory only up to 8%. The fitted force constants give no imaginary phonon.", "The solution itself came to 1.86 W/(m K), as a mean over directions. That and the figures below may be far off, and count as no values. In our tests, crystals that were too anharmonic mostly came out at 0.4 to 0.9 times their measured conductivities, but CuI at 4 times. The force constants were fitted to the forces in 156 randomly displaced supercells, with Born charges found by perturbation theory with r²SCAN.", "By direction, the solution came to 2.07 W/(m K) along a, 1.80 along b and 1.72 along c.", "The heat capacity is 2.18 MJ/(m³ K). In displacements as large as classical thermal motion's, the cubic forces are 24% of the harmonic ones. The strongest bonds set that figure, which says little of a loosely held atom. Over all the modes, most of which carry little heat, the phonons' widths are on average 12.1% of their frequencies. Four-phonon collisions make 20% of the scattering of those that carry the heat.", "Half of the heat is carried by phonons below 51 cm⁻¹, and nine tenths below 205, in a spectrum that reaches 454. Half is carried by free paths of over 12 nm, in modes that hold 0.56% of the heat capacity. Half is carried by phonons that are faster than 2.8 km/s, and half by those that live longer than 3.7 ps. These medians follow whichever modes still carry the heat, so more scattering can raise them.", "By frequency, in steps of 50 cm⁻¹ from zero, the shares of the heat are 50, 23, 12, 5, 2, 2 and 2%, with 4% above 350. By branch, counted from the lowest at each wavevector, the first 6 carry 31, 20, 19, 3, 3 and 4%, and the other 12 together 19%.", "These are the 8 modes with the largest shares of the heat on this mesh of 2,210 wavevectors, each with its number of equivalent wavevectors, its frequency, speed and lifetime, and their joint share: branch 1 at q = (0, 1/13, 0), ×2, 14 cm⁻¹, 2.8 km/s, 170 ps, 5.0%; branch 1 at q = (0, 0, 1/5), ×2, 17 cm⁻¹, 2.9 km/s, 100 ps, 4.1%; branch 1 at q = (1/17, 0, 0), ×2, 15 cm⁻¹, 2.9 km/s, 110 ps, 3.7%; branch 2 at q = (0, 1/13, 0), ×2, 14 cm⁻¹, 2.9 km/s, 110 ps, 3.4%; branch 1 at q = (1/17, 0, 1/5), ×4, 23 cm⁻¹, 2.8 km/s, 54 ps, 3.1%; branch 1 at q = (1/17, 1/13, 1/5), ×8, 27 cm⁻¹, 2.8 km/s, 30 ps, 3.0%; branch 3 at q = (0, 1/13, 1/5), ×4, 40 cm⁻¹, 5.1 km/s, 13 ps, 2.6%; branch 3 at q = (1/17, 1/13, 0), ×4, 37 cm⁻¹, 5.1 km/s, 12 ps, 2.2%. The modes nearest Γ also stand for the longer waves that the mesh misses, so their shares, and those of the lowest frequencies, depend on the mesh. The four-phonon rates are sampled at random, so the lifetime and share of a mode that is scattered mostly that way can be far off.", "It would be 23% higher without four-phonon scattering, the same with one isotope of each element, and 1% lower by relaxation times, which treat every collision as resisting the flow. Tunnelling between modes gives 20% of it, or 0.38 W/(m K), which is left out of the shares of the heat above. Our own correction for the longest sound waves, which phono3py's mesh samples poorly, gives 11% of the conductivity. In grains of 100 nm, whose walls scatter every phonon, it is 1.45 W/(m K), or 78% as much. Of the heat in those grains, tunnelling aside, half is carried below 71 cm⁻¹ and nine tenths below 272, and the lowest three branches carry 60%. With the bulk crystal's tunnelling, the conductivity within such a grain is 1.70 W/(m K) along a, 1.33 along b and 1.32 along c. Tunnelling isn't calculated again for the mean values without four-phonon scattering, with one isotope of each element and in grains, but is held at 0.38 W/(m K).", "By the fitted force constants, the lowest optical mode at Γ is 75 cm⁻¹, moving the atoms mostly along a, with 59% of its kinetic energy on Ba, 24% on Sr and 17% on O (14% on O1); and the lowest mode of the waves that double the cell, at the zone-boundary point q = (0, 0, 1), is 52 cm⁻¹, moving the atoms mostly along a, with 93% of its kinetic energy on Ba.", "At 600 K its phonons are strongly damped. Heat then also shifts their frequencies, which is left out, and can change the value by a third or more.", "A separate calculation of its harmonic spectrum, by frozen waves, found no imaginary mode at its own wavevectors."]}, "run_times": {"this_property": ["Drawing of randomly displaced supercells: 1 s on 4 vCPUs (Intel Xeon).", "r²SCAN single point, 160 runs: from 5 s (18 atoms, 2×2×2 k-mesh) to 20 s (30 atoms, 8 k-points) on 4 vCPUs (AMD EPYC), summing to 31 min.", "r²SCAN DFPT permittivity and Born charges with their ground state (6 atoms, 135 k-points, further k-points of its own for the field's response): 23 s on 4 vCPUs (AMD EPYC).", "phono3py and FourPhonon, phonon Boltzmann transport with three-phonon scattering and randomly sampled four-phonon processes, after a fit of force constants to given forces (6 atoms, 2,210 three-phonon q-points): 6.3 min on 16 vCPUs (AMD EPYC).", "Together these used 3.8 vCPU-hours."]}}